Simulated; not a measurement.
{"formula": "Ba2Ti3Nb4O18", "space_group": "P2_1/c", "property": "band gap", "method": {"name": "HSE06, without phonons or spin–orbit coupling, but for the values that name the coupling", "program": "dft"}, "notes": ["Coordinates of k are in the reciprocal axes of the conventional cell."], "structure": {"cell": {"a": 10.033, "b": 9.963, "c": 7.403, "beta": 111.67}, "sites": [["Ba", "4e", 0.2025, 0.0862, 0.5633], ["Ti", "2a", 0, 0, 0], ["Ti", "4e", 0.3767, 0.0142, 0.0896], ["Nb", "4e", 0.1026, 0.7455, 0.3481], ["Nb", "4e", 0.486, 0.7262, 0.9899], ["O", "4e", 0.0174, 0.5894, 0.7447], ["O", "4e", 0.0695, 0.1615, 0.1459], ["O", "4e", 0.0972, 0.6658, 0.1215], ["O", "4e", 0.1921, 0.5687, 0.5212], ["O", "4e", 0.2981, 0.676, 0.9589], ["O", "4e", 0.3229, 0.171, 0.9575], ["O", "4e", 0.4062, 0.0909, 0.34], ["O", "4e", 0.4181, 0.585, 0.3861], ["O", "4e", 0.492, 0.6601, 0.7511]], "relaxed_in": "r²SCAN", "starting_structure": "a calculated one from the Materials Project"}, "values": {"band_gap_eV": 4.35, "gap_type": "indirect", "valence_top_at": "Γ", "conduction_bottom_at": "zone-boundary point k = (0.5, 0, 0)", "least_direct_gap_eV": 4.44, "least_direct_gap_at": "zone-boundary point k = (0.5, 0, 0)", "band_gap_with_spin_orbit_eV": 4.35}, "ground_state": {"method": "r²SCAN", "program": "dft", "energy_above_hull_meV_per_atom": 0, "band_gap_eV": 3.22, "magnetic_order": "none"}, "notes_on_the_results": {"notes": ["Spin–orbit coupling doesn't change the gap in r²SCAN on this structure, and so is taken not to change HSE06's."], "on_the_method": {"known_error": "In our tests on 35 oxides of early transition metals to which it gave over 4 eV, HSE06's gap was always wider than the measured one, mostly an edge of absorption, by 1.0 eV on average."}}, "run_times": {"this_property": ["HSE06 single point with band energies (54 atoms, 12 k-points, bands at 6 k-points): 41 s on 32 vCPUs (AMD EPYC).", "r²SCAN+SOC single point with band energies (54 atoms, 20 k-points, with a search for the band edges over many further k-points): 72 s on 16 vCPUs (AMD EPYC).", "Together these used 41 vCPU-minutes.", "Of these, the runs added for a study of the band edges with spin–orbit coupling (methods run: r²SCAN+SOC) used 19 vCPU-minutes.", "A calculation may also rest on runs that weren't added for it."]}}